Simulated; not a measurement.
{"formula": "Zn3BeO4", "space_group": "Pmn2_1", "property": "point defect", "of": {"defect": "interstitial H"}, "method": {"name": "DD-RSH-CAM supercell at one k-point, with the atoms held where r²SCAN left them after a search in PBEsol, and corrected for its size", "program": "VASP 6.6.1, with our DFT code for the band gap and the permittivities, and pydefect 0.10.1 for the correction", "known_error": "Hydrogen's levels were 0.13 eV from measured ones on average in eight semiconductors, though in wide gaps it came out deep where a shallow state is also seen."}, "notes": ["Charges from +1 to −1 were calculated, in a supercell of 64 atoms whose images lie 9.6 Å apart. There, at one mean-value k-point, away from Γ, VASP relaxed twelve defect structures with PBEsol, and then, with r²SCAN, the best at each charge that the defect held. A relaxation stops, often at its first step in the second functional, once it is predicted to gain under 4 meV more in the first or 8 meV in the second, and that gain is counted. One that runs out of steps may have up to 50 meV left. The size correction (after Kumagai and Oba) uses a static permittivity of 8.3 to 9.0 by axis.", "Only its likeliest places were calculated, so a lower one may have been missed. Only the nearest neighbours are listed, so longer bonds may be left out.", "In our tests on nine oxides of Zn, Cd or main-group metals, DD-RSH-CAM's gap was always wider than the measured one, by 0.7 eV on average. So this gap may be too wide, and levels may lie nearer one edge or both than is given.", "The remaining notes are on the crystal's structure and ground state.", "The gap of an oxide of Zn, Cd, In or tetravalent Sn in r²SCAN is often half the real one."], "caution": "The crystal's structure or ground state is in some doubt; see the notes after the results.", "values": {"host_band_gap_eV": 5.08, "stable_charges": [1, -1], "transition_levels": [{"charges": "+1/-1", "above_valence_band_eV": 4.54, "below_conduction_band_eV": 0.54}]}, "structure": {"cell": {"a": 6.163, "b": 5.35, "c": 5.011}, "sites": [["Zn", "2a", 0, 0.1536, 0], ["Zn", "4b", 0.2476, 0.3283, 0.4979], ["Be", "2a", 0, 0.8273, 0.4966], ["O", "2a", 0, 0.1199, 0.6066], ["O", "2a", 0, 0.8229, 0.1689], ["O", "4b", 0.2231, 0.6817, 0.6047]], "relaxed_in": "r²SCAN", "starting_structure": "a calculated one from the Alexandria database"}, "ground_state": {"method": "r²SCAN", "program": "our DFT code", "energy_above_hull_meV_per_atom": 23, "magnetic_order": "none"}, "notes_on_the_results": {"notes": ["VASP then ran DD-RSH-CAM on three of the defect's structures and on the perfect cell, with the atoms held. Those are the states that were stable in r²SCAN or might become so, and the hybrid hasn't tested any other charge. The valence-band top is the perfect cell's highest level, moved by r²SCAN's step from its k-point to the true top, and the gap of 5.1 eV is DD-RSH-CAM's by our DFT code. DD-RSH-CAM's share of exact exchange falls from 100% at short range to 26% at long range, which is the inverse of the crystal's electronic permittivity, and is half way between at 0.3 Å.", "As the Fermi level rises through the gap, the defect's charge goes from +1 to −1. (+1/−1) lies 4.54 eV above the valence-band top and 0.54 eV below the conduction-band bottom. It takes more than one electron at once (negative U), and there the charge 0 lies 0.48 eV higher by a hydrogen-like estimate.", "Counting from the valence-band top, the study from r²SCAN's energies, in HSE06's gap of 3.5 eV, has (+1/−1) at 3.25 eV. That puts (+1/−1) 0.24 eV below HSE06's conduction-band bottom.", "At a charge of +1, it has 1 O at 0.99 Å. At a charge of −1, it has 3 Zn at 1.70 to 1.88 Å.", "The remaining notes are on the crystal's structure and ground state.", "Learned potentials relaxed some other structures of this formula and put them higher, and DFT didn't calculate them, so one may still be lower."]}, "run_times": {"this_property": ["Our DFT code, r²SCAN DFPT permittivity and Born charges with their ground state (16 atoms, 96 k-points, further k-points of its own for the field's response): 24 s on 16 vCPUs (AMD EPYC).", "Our DFT code, RPA@r²SCAN dielectric matrix at one q-point with its ground state (16 atoms, 4 k-points, 689 empty bands, 150 eV screening cutoff): 19 s on 16 vCPUs (AMD EPYC).", "Our DFT code, DD-RSH-CAM single point (16 atoms, 64 k-points): 60 s on 16 vCPUs (AMD EPYC).", "Our DFT code, r²SCAN single point (16 atoms, 72 k-points): 12 s on 4 vCPUs (AMD EPYC).", "Our DFT code, HSE06 single point (16 atoms, 64 k-points): 37 s on 16 vCPUs (AMD EPYC).", "Our DFT code, r²SCAN single point with band energies (16 atoms, 108 k-points, bands at 4 k-points): 17 s on 4 vCPUs (AMD EPYC).", "Our DFT code, r²SCAN DFPT Γ-point phonons, permittivity and Born charges with their ground state (16 atoms, 96 k-points, further k-points of its own for the field's response): 62 s on 16 vCPUs (AMD EPYC).", "pydefect, finite-size charge corrections, 14 runs: 2 to 3 s each on 4 vCPUs (AMD EPYC), summing to 31 s.", "Its runs, timed or not, include those on the perfect crystal, and the semilocal search for the defect's structures."]}}